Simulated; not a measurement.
{"formula": "Cd2GeBr6", "space_group": "P-31m", "property": "band gap", "method": {"name": "HSE06, without phonons or spin–orbit coupling, but for the values that name the coupling", "program": "dft", "known_error": "In our tests on 31 oxides and halides of Zn, Cd, Ga, In, Ge, Sn or Sb, HSE06's gap was nearly always narrower than the measured one, by 0.55 eV on average."}, "values": {"band_gap_eV": 3.29, "gap_type": "indirect", "valence_top_at": "A", "conduction_bottom_at": "Γ", "least_direct_gap_eV": 3.87, "least_direct_gap_at": "A", "band_gap_with_spin_orbit_eV": 3.27}, "structure": {"cell": {"a": 6.908, "c": 6.3}, "sites": [["Cd", "2c", "1/3", "2/3", 0], ["Ge", "1a", 0, 0, 0], ["Br", "6k", 0.3368, 0, 0.251]], "relaxed_in": "r²SCAN+rVV10", "starting_structure": "a calculated one from the Alexandria database"}, "ground_state": {"method": "r²SCAN+rVV10", "program": "dft", "energy_above_hull_meV_per_atom": 10, "band_gap_eV": 2.75, "magnetic_order": "none"}, "notes_on_the_results": {"notes": ["The gap with spin–orbit coupling is HSE06's, less the 0.02 eV that the coupling takes from the gap in r²SCAN on this structure."]}, "run_times": {"this_property": ["HSE06 single point with band energies (9 atoms, 4×4×4 k-mesh, bands at 5 k-points): 49 s on 16 vCPUs (Intel Xeon).", "r²SCAN single point, 2 runs (9 atoms): 8 s (4×4×4 k-mesh) and 14 s (150 k-points) on 4 vCPUs (Intel Xeon).", "r²SCAN single point with band energies, 2 runs (9 atoms, 4×4×4 k-mesh): 9 s (bands at 13 k-points) and 18 s (bands at 48 k-points) on 4 vCPUs (Intel Xeon).", "r²SCAN+SOC single point with band energies (9 atoms, 4×4×4 k-mesh, with a search for the band edges over many further k-points): 11 s on 16 vCPUs (Intel Xeon).", "Together these used 19 vCPU-minutes.", "Of these, the runs added for a study of the band edges with spin–orbit coupling (methods run: r²SCAN, r²SCAN+SOC) used 6.2 vCPU-minutes.", "A calculation may also rest on runs that weren't added for it."]}}